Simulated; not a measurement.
{"material": "amorphous Si₅₆Al₄₄ oxynitride with 39% N", "family": "silicate, aluminate and oxynitride glasses", "design": {"Al": 44, "Mg": 0, "Sr": 0, "La": 0, "Y": 0, "Sc": 0, "Ta": 0, "Ti": 0, "nitrogen": 39}, "nominal_atomic_percent": {"Si": 22.49, "Al": 17.67, "O": 36.5, "N": 23.33}, "method": "A learned potential (a NEP fitted to r²SCAN) cooled 16 melts of about 400 atoms from 3877 K at 7 K/ps in LAMMPS. Anions were kept from pairing in the melts, and any percentage of N in the name is of the anions. The densities and neighbours are the potential's, at 300 K, over the 16 that stayed amorphous. The mean coordination counts the anions around a cation, which lie within 2.4 Å of Al and 2.1 Å of Si, or 0.1 Å more for nitrogen. The neighbours are counted in the same way. The rest are means over small cells, which the potential quenched faster. r²SCAN in the DFT code relaxed the atoms without spin, in a cell whose volume the potential had set, and HSE06 was run on the result. A gap lies between a cell's highest filled and lowest empty levels at Γ, so tail and defect states count. The formation energy is from the elements' crystals and O₂ and N₂ molecules, with no correction. The quench is many orders of magnitude faster than any real melt's, and the glass has no hydrogen or pores, so a deposited film may be denser or lighter. This composition may crystallise, unmix or lose nitrogen when it is really melted.", "check_against_measurements": {"summary": "This method's density was compared with 56 measurements on bulk silicate, aluminate and oxynitride glasses, of which 23 were new after the potential's last refit. It was 4% low on average and 11% low at worst, in the only glass with Ta, and a change between two glasses was off by 3.7% (root mean square). Only one glass had Ti, and every one with nitrogen also had Mg, Sr, Sc, Y or La. The number density is the same quantity over the known mean mass, so it has the same errors. No deposited film was compared, and nor was any gap, formation energy or coordination number.", "properties": {"density": {"bar": "met", "least_change_taken_as_resolved": "8%"}, "number density": {"bar": "met", "least_change_taken_as_resolved": "8%"}}}, "density_g_per_cm3": {"mean": 2.782, "standard_error": 0.005}, "atoms_per_nm3": {"mean": 82.978, "standard_error": 0.156}, "mean_coordination": {"mean": 4.12, "standard_error": 0.005}, "formation_energy_ev_per_atom": {"mean": -2.192, "standard_error": 0.007}, "r2scan_gap_ev": {"mean": 3.502, "standard_error": 0.067}, "hse06_gap_ev": {"mean": 4.428, "standard_error": 0.068}, "each_glass_density_g_per_cm3": [2.777, 2.766, 2.787, 2.795, 2.762, 2.732, 2.767, 2.798, 2.787, 2.817, 2.789, 2.764, 2.783, 2.795, 2.788, 2.811], "neighbours": {"Al": {"O": {"number": 2.715, "distance_angstrom": 1.836}, "N": {"number": 1.553, "distance_angstrom": 1.901}}, "Si": {"O": {"number": 1.915, "distance_angstrom": 1.656}, "N": {"number": 2.088, "distance_angstrom": 1.73}}}, "small_cells": {"asked": 6, "relaxed": 6, "with_hse06": 6, "whose_relaxation_ended_early": 0, "with_crystalline_order": 0}, "run_times": ["a learned potential's quench at 7 K/ps in LAMMPS, 4 melts to a run, 4 runs (398 to 401 atoms): 6,037 to 6,148 s each on 4 vCPUs (AMD EPYC).", "a learned potential's quench of 6 small cells in LAMMPS (82 atoms): 255 s on 4 vCPUs (AMD EPYC).", "r²SCAN relaxation, 6 runs (77 to 82 atoms): 12 to 40 s each on 16 vCPUs (AMD EPYC, Intel Xeon).", "r²SCAN single point, 6 runs (77 to 82 atoms): 5 to 12 s each on 16 vCPUs (AMD EPYC, Intel Xeon).", "HSE06 single point, 6 runs (77 to 82 atoms): 11 to 30 s each on 16 vCPUs (AMD EPYC, Intel Xeon)."]}